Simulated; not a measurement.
{"material": "amorphous SiO₂/largely crystalline HfO₂ with an oxide layer of Al, at 3.6×10¹⁴ cations/cm²", "family": "thinner and thicker dipole layers between amorphous silica and largely crystalline hafnia", "design": {"dopant": "Al", "codopant": null, "share": 50, "cations": 4}, "added_cations_1e14_per_cm2": {"Al": 3.63}, "method": "Learned potentials made this structure. NEP89 quenched the two films, and PET-MAD relaxed them, and then, with every mass set to 25 u, melted the middle of the stack at 5000 K, held it at 3200 K for 4.5 ps, cooled it to 1400 K in 9 ps and then to 100 K, and relaxed it. r²SCAN at 500 eV (PAW, Γ point, dipole correction) then relaxed it for up to 12 steps, towards 0.12 eV/Å. Atoms tagged 0 stayed where the potentials put them, and those tagged 2 moved as one body. The undoped stacks' and crystalline oxides' values were calculated beforehand in the DFT code, with the same PAW files. A threshold shift is the vacuum step of a blank, which is the same stack with a layer of HfO₂, less this stack's. The blank's layer has as many cations as this one. What HSE06 adds to the blank is taken from a blank with eight. No cell was tested for whether bonds still join the silica to the hafnia.", "check_against_measurements": "At this dose the method failed its check. With La, Al and Y, mean shifts from the blank were 0.165 V off, where predicting no shift gives 0.166, though the three came out in the measured order. From the stack with no layer, which wasn't the check's zero, they were 0.05 V off. The measured values were interpolated or scaled from other doses, and the other elements and quantities are unchecked at this one. Measured with Al alone, in other stacks: +40 mV for each 10¹⁴/cm² (Suarez-Segovia et al., IEEE Electron Device Letters), and +0.12 V for 0.56 nm of its oxide (Zheng et al., IEEE Transactions on Electron Devices, 2022).", "limits": "There is no silicon channel, gate metal or fixed charge, and the layer was put at the interface by hand. The potentials have no explicit long-range electrostatics. PET-MAD's energies favour large dipoles more than r²SCAN's do, so it probably exaggerates differences between layers. The slab's free faces can set its gap. The melt's height is fixed by an assumed volume for each oxide, which the added thickness mostly repeats.", "note": "This is one small glass. Its step scatters from glass to glass by 0.6 to 1.2 V, depending on the layer, so only the mean of many is a prediction. A state's shares are as the DFT code divides it among the atoms, and another division would give other shares.", "zero_of_the_shifts": "The blank only adds HfO₂ to HfO₂, which should shift nothing, yet its vacuum step lies 0.21 ± 0.05 V from that of the stack with no layer, for an unknown cause. So the zero of these shifts is unsure by about that much, and those from the blank were mostly more negative than the measured ones.", "threshold_shift_of_all_cells_V": {"mean": 0.254, "standard_error": 0.081, "cells": 128, "mean_from_the_stack_with_no_layer": 0.468}, "r2SCAN": {"vacuum_step_hafnia_less_silica_eV": -2.751, "slab_gap_eV": 3.753, "highest_filled_state_shares": {"Si": 0.04, "O": 0.96, "Hf": 0.0, "Al": 0.0}, "lowest_empty_state_shares": {"Si": 0.0, "O": 0.4, "Hf": 0.6, "Al": 0.0}, "threshold_shift_V": 0.343, "largest_force_left_eV_per_angstrom": 0.109, "dopants": {"Al": {"effective_coordination_number": 3.89, "oxygen_bond_angstrom": 1.761, "share_of_its_oxygens_on_Si": 0.62, "share_of_its_oxygens_on_Hf": 0.56}}, "Si_O_Si_bridges": 40, "oxygens_on_one_Si": 16, "O_O_bonds": 0}, "structure_from_the_learned_potentials": {"cell_angstrom": [10.5, 10.5, 28.0], "elements": "Si O O O O O Si O O O O O Si Si O Si O O O Si O O O Si O Si Si Si O O Si Si O Si Si Si O O O Si Si O Si O O Si O O O O O Si O Si O O O O Si O Si O Si O O O O O O O O O O O O O O O Hf Hf O O O O O Hf Hf Hf Hf O O O O O O O Hf O Hf Hf O Hf O Hf Hf O O O O O Hf O O O O O O Hf O O O Hf O O Hf Hf O Hf O O Hf O Hf Hf O Hf O O O O O O Hf Hf O O O Al Al Al Al O O O", "tags": "1101111100111111100001001000011101100010000010000010101010100010111001111112221212212121112122112122222122211121121221121211111222122122111222111111111111", "positions_angstrom": [[9.865, 1.872, 11.815], [1.305, 7.596, 12.702], [5.498, 1.942, 8.047], [5.454, 8.826, 12.148], [8.363, 2.4, 11.465], [3.698, 7.87, 10.209], [2.564, 6.818, 9.725], [3.542, 3.657, 16.639], [8.62, 5.064, 6.948], [3.021, 6.167, 8.254], [1.782, 2.379, 14.962], [6.6, 4.136, 11.627], [4.941, 8.8, 10.62], [7.002, 2.693, 12.281], [3.713, 6.894, 13.28], [9.039, 5.371, 13.898], [6.682, 6.622, 11.916], [2.45, 4.68, 6.044], [6.457, 4.384, 8.276], [3.416, 8.642, 6.508], [3.221, 0.674, 7.687], [7.986, 5.704, 9.71], [1.993, 8.897, 7.304], [6.089, 3.212, 7.225], [10.01, 6.672, 14.267], [8.752, 9.887, 7.57], [2.376, 6.126, 6.739], [6.188, 8.374, 8.059], [5.011, 3.895, 6.222], [3.785, 2.085, 10.172], [2.364, 6.317, 12.658], [4.395, 1.117, 11.315], [9.232, 0.253, 6.27], [7.554, 5.414, 11.276], [0.542, 7.938, 14.071], [0.744, 7.982, 7.831], [3.233, 3.182, 8.04], [9.786, 8.64, 7.742], [1.144, 7.552, 9.362], [7.53, 5.58, 8.063], [8.826, 3.444, 6.849], [0.48, 1.343, 7.887], [0.002, 1.269, 6.328], [3.533, 9.895, 5.478], [2.395, 5.882, 11.069], [3.462, 3.5, 6.441], [7.404, 2.807, 6.377], [4.726, 8.61, 7.442], [8.807, 0.345, 8.889], [3.287, 2.171, 5.534], [6.102, 7.799, 14.417], [3.953, 1.818, 8.589], [9.658, 0.578, 12.69], [2.821, 0.724, 6.081], [0.391, 2.894, 12.473], [9.991, 2.781, 5.921], [5.789, 1.658, 11.936], [9.069, 2.975, 8.391], [6.651, 7.954, 12.816], [6.768, 6.92, 7.641], [9.789, 1.638, 8.948], [0.836, 6.633, 6.901], [4.746, 3.678, 15.492], [7.237, 9.408, 7.395], [4.568, 10.331, 10.338], [0.018, 1.673, 10.35], [10.062, 4.298, 14.666], [3.229, 7.18, 5.827], [1.272, 0.677, 5.567], [8.864, 5.275, 12.299], [7.358, 2.631, 13.888], [6.186, 8.443, 9.656], [0.783, 4.02, 17.106], [4.907, 5.119, 14.914], [0.655, 1.85, 18.499], [10.07, 5.393, 22.473], [2.013, 5.399, 22.512], [7.581, 3.651, 20.704], [9.94, 0.262, 18.187], [0.865, 0.144, 22.093], [4.476, 10.085, 15.106], [10.108, 3.643, 20.515], [2.014, 8.892, 22.512], [4.02, 5.392, 18.83], [4.815, 5.405, 22.454], [9.743, 3.487, 18.35], [3.446, 8.898, 20.978], [7.707, 2.011, 15.766], [2.393, 8.753, 17.025], [10.354, 9.298, 14.414], [4.816, 1.904, 22.456], [6.494, 6.058, 17.532], [10.107, 7.145, 20.516], [4.856, 7.15, 20.495], [4.5, 2.452, 14.483], [9.34, 6.43, 16.715], [8.698, 5.401, 21.0], [0.584, 9.11, 17.868], [8.698, 1.901, 21.0], [0.866, 7.146, 22.094], [7.584, 7.153, 20.704], [6.106, 0.153, 22.087], [4.815, 8.902, 22.452], [2.048, 2.271, 17.112], [0.867, 3.644, 22.095], [2.327, 0.145, 20.694], [4.855, 3.648, 20.499], [8.588, 1.693, 18.933], [4.132, 7.514, 16.36], [3.416, 8.61, 18.705], [6.108, 3.652, 22.087], [5.97, 3.269, 16.508], [5.997, 8.977, 17.85], [7.255, 5.403, 22.517], [3.36, 2.195, 18.714], [2.33, 3.648, 20.697], [10.071, 8.901, 22.472], [6.139, 9.471, 15.792], [7.724, 5.462, 14.788], [2.017, 1.894, 22.512], [5.995, 2.056, 19.016], [6.108, 7.152, 22.084], [8.394, 3.732, 16.89], [1.256, 6.701, 17.698], [4.97, 7.116, 18.247], [0.635, 5.79, 15.984], [9.401, 1.151, 16.503], [3.447, 1.897, 20.98], [7.258, 1.904, 22.522], [7.58, 0.154, 20.706], [4.825, 3.516, 18.363], [7.255, 8.904, 22.518], [3.446, 5.4, 20.98], [6.535, 0.277, 18.818], [2.327, 7.148, 20.693], [8.698, 8.903, 20.998], [8.726, 9.064, 18.842], [1.558, 7.599, 15.351], [9.192, 5.386, 18.954], [4.854, 0.151, 20.499], [10.075, 1.895, 22.468], [10.106, 0.141, 20.513], [10.002, 7.314, 18.43], [3.242, 0.988, 14.42], [8.091, 8.606, 12.852], [6.612, 0.7, 16.872], [2.371, 0.288, 16.483], [8.893, 9.917, 13.654], [7.782, 5.402, 16.543], [0.998, 3.558, 13.873], [4.61, 6.79, 14.741], [1.844, 5.124, 13.713], [3.326, 0.805, 12.492], [7.62, 10.435, 14.792]]}, "structure_after_r2SCAN": {"cell_angstrom": [10.5, 10.5, 28.0], "elements": "Si O O O O O Si O O O O O Si Si O Si O O O Si O O O Si O Si Si Si O O Si Si O Si Si Si O O O Si Si O Si O O Si O O O O O Si O Si O O O O Si O Si O Si O O O O O O O O O O O O O O O Hf Hf O O O O O Hf Hf Hf Hf O O O O O O O Hf O Hf Hf O Hf O Hf Hf O O O O O Hf O O O O O O Hf O O O Hf O O Hf Hf O Hf O O Hf O Hf Hf O Hf O O O O O O Hf Hf O O O Al Al Al Al O O O", "tags": "1101111100111111100001001000011101100010000010000010101010100010111001111112221212212121112122112122222122211121121221121211111222122122111222111111111111", "positions_angstrom": [[9.86, 2.124, 11.745], [1.414, 7.751, 12.497], [5.498, 1.942, 8.047], [5.455, 8.975, 12.068], [8.356, 2.574, 11.294], [3.663, 7.944, 10.188], [2.571, 6.845, 9.69], [3.673, 3.901, 16.378], [8.62, 5.064, 6.948], [3.021, 6.167, 8.254], [1.852, 2.563, 14.715], [6.55, 4.28, 11.518], [4.915, 8.874, 10.546], [6.985, 2.83, 12.113], [3.804, 7.03, 13.134], [9.091, 5.542, 13.758], [6.729, 6.77, 11.836], [2.45, 4.68, 6.044], [6.457, 4.384, 8.276], [3.416, 8.642, 6.508], [3.221, 0.674, 7.687], [8.022, 5.762, 9.657], [1.993, 8.897, 7.304], [6.089, 3.212, 7.225], [10.086, 6.846, 14.033], [8.752, 9.887, 7.57], [2.376, 6.126, 6.739], [6.188, 8.374, 8.059], [5.011, 3.895, 6.222], [3.749, 2.141, 10.165], [2.448, 6.456, 12.55], [4.422, 1.156, 11.237], [9.232, 0.253, 6.27], [7.548, 5.527, 11.196], [0.602, 8.118, 13.829], [0.744, 7.982, 7.831], [3.233, 3.182, 8.04], [9.786, 8.64, 7.742], [1.135, 7.552, 9.363], [7.53, 5.58, 8.063], [8.826, 3.444, 6.849], [0.48, 1.343, 7.887], [0.002, 1.269, 6.328], [3.533, 9.895, 5.478], [2.455, 5.882, 11.019], [3.462, 3.5, 6.441], [7.404, 2.807, 6.377], [4.726, 8.61, 7.442], [8.807, 0.345, 8.889], [3.287, 2.171, 5.534], [6.208, 7.937, 14.255], [3.953, 1.818, 8.589], [9.614, 1.044, 12.878], [2.821, 0.724, 6.081], [0.406, 3.232, 12.219], [9.991, 2.781, 5.921], [5.818, 1.737, 11.813], [9.069, 2.975, 8.391], [6.722, 8.147, 12.651], [6.768, 6.92, 7.641], [9.789, 1.638, 8.948], [0.836, 6.633, 6.901], [4.856, 3.735, 15.228], [7.237, 9.408, 7.395], [4.598, 10.41, 10.206], [0.008, 1.623, 10.362], [10.114, 4.467, 14.501], [3.229, 7.18, 5.827], [1.272, 0.677, 5.567], [8.866, 5.374, 12.182], [7.335, 2.808, 13.714], [6.182, 8.447, 9.652], [0.887, 4.202, 16.876], [5.025, 5.09, 14.464], [0.747, 2.043, 18.239], [10.222, 5.566, 22.193], [2.165, 5.571, 22.232], [7.733, 3.823, 20.424], [10.132, 0.381, 17.886], [1.017, 0.316, 21.813], [4.172, 9.947, 15.218], [10.26, 3.815, 20.235], [2.166, 9.065, 22.232], [4.094, 5.554, 18.601], [4.967, 5.577, 22.174], [9.852, 3.647, 18.093], [3.598, 9.07, 20.698], [7.724, 2.098, 15.529], [2.625, 8.97, 16.673], [10.394, 9.476, 14.123], [4.968, 2.077, 22.176], [6.572, 6.036, 17.386], [10.259, 7.317, 20.236], [5.008, 7.322, 20.215], [4.577, 2.34, 14.452], [9.495, 6.592, 16.481], [8.85, 5.573, 20.72], [0.79, 9.241, 17.564], [8.85, 2.073, 20.72], [1.018, 7.318, 21.814], [7.735, 7.325, 20.424], [6.258, 0.325, 21.807], [4.967, 9.075, 22.172], [2.168, 2.526, 16.916], [1.019, 3.817, 21.814], [2.479, 0.317, 20.414], [5.007, 3.82, 20.219], [8.705, 1.803, 18.651], [4.288, 7.469, 16.132], [3.595, 8.797, 18.394], [6.26, 3.824, 21.807], [6.087, 3.417, 16.256], [6.2, 9.062, 17.594], [7.407, 5.575, 22.237], [3.524, 2.407, 18.45], [2.482, 3.82, 20.417], [10.222, 9.074, 22.192], [6.076, 9.579, 15.62], [7.796, 5.67, 14.669], [2.169, 2.067, 22.232], [6.166, 2.272, 18.767], [6.26, 7.325, 21.804], [8.504, 3.823, 16.65], [1.431, 6.813, 17.427], [5.097, 7.235, 18.01], [0.814, 5.951, 15.713], [9.393, 1.154, 16.245], [3.599, 2.07, 20.7], [7.41, 2.076, 22.242], [7.732, 0.327, 20.426], [4.994, 3.747, 18.089], [7.407, 9.076, 22.238], [3.598, 5.572, 20.7], [6.687, 0.504, 18.537], [2.479, 7.32, 20.413], [8.85, 9.076, 20.718], [8.929, 9.224, 18.571], [1.631, 7.838, 15.106], [9.287, 5.542, 18.674], [5.006, 0.323, 20.219], [10.227, 2.067, 22.188], [10.258, 0.314, 20.233], [10.212, 7.485, 18.146], [3.171, 1.033, 14.32], [8.132, 8.865, 12.598], [6.469, 0.87, 16.595], [2.288, 0.563, 16.317], [8.893, 10.138, 13.504], [7.948, 5.526, 16.409], [1.034, 3.742, 13.678], [4.792, 6.794, 14.508], [1.895, 5.328, 13.685], [3.389, 0.762, 12.421], [7.532, 10.551, 14.583]]}, "run_times": ["melt and quench of 2 cells with the learned potential PET-MAD, 64 runs (154 atoms): 1,910 to 7,190 s each on 4 vCPUs (AMD EPYC, Intel Xeon).", "r²SCAN relaxation, 128 runs (154 atoms): 103 to 840 s each on 16 vCPUs (AMD EPYC, Intel Xeon).", "HSE06 single point, 4 runs (154 atoms): 361 to 595 s each on 16 vCPUs (AMD EPYC)."]}